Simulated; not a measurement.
{"formula": "Ta2Ni3S8", "space_group": "Pbam", "property": "point defect", "of": {"defect": "F on S's site", "site": ["S", "4h", 0.0788, 0.3604, 0.5]}, "method": {"name": "r²SCAN supercell at one k-point, searched from several starting structures in PBEsol, corrected for its size, and set against HSE06's band edges", "program": "VASP 6.6.1, with our DFT code for the band edges and the permittivity, and pydefect 0.10.1 for the correction"}, "notes": ["F₂ is taken as no richer than at 1000 K and 1 bar, and all else is at 0 K.", "Only the nearest neighbours are listed, so longer bonds may be left out."], "caution": "Some of these results are doubtful; see the notes after them.", "values": {"host_band_gap_eV": 1.09, "stable_charges": [1, 0], "further_charges_may_be_stable": true, "transition_levels": [{"charges": "+1/0", "above_valence_band_eV": null, "below_conduction_band_eV": null}], "formation_energy_with_fermi_level_at_valence_band_top_eV": {"+1": 0.57, "0": null, "-1": 2.54}, "formation_energy_with_fermi_level_in_mid_gap_eV": null, "growth_for_these_energies": {"favours_the_defect": "most", "chemical_potentials_from_elements_at_0_K_eV": {"F": -3.72, "S": -0.8}, "in_equilibrium_with": ["solid Ta₂NiS₅ from the Materials Project", "solid TaF₅ from the Materials Project", "solid Ni₃S₂ from the Materials Project"]}, "unpaired_electrons": {"+1": 0, "0": 1}}, "structure": {"cell": {"a": 10.36, "b": 14.264, "c": 3.327}, "sites": [["Ni", "2a", 0, 0, 0], ["Ni", "4g", 0.1484, 0.2681, 0], ["Ta", "4h", 0.1888, 0.8742, 0.5], ["S", "4g", 0.015, 0.8455, 0], ["S", "4g", 0.2122, -0.0002, 0], ["S", "4h", 0.0788, 0.3604, 0.5], ["S", "4h", 0.2321, 0.7086, 0.5]], "relaxed_in": "r²SCAN", "starting_structure": "a measured one from the Crystallography Open Database"}, "ground_state": {"method": "r²SCAN", "program": "our DFT code", "energy_above_hull_meV_per_atom": 0, "magnetic_order": "none"}, "notes_on_the_results": {"notes": ["Charges from +1 to −1 were calculated, in a supercell of 78 atoms whose images lie 10.0 Å apart. There, at one mean-value k-point, away from Γ, VASP relaxed 13 defect structures with PBEsol, and then, with r²SCAN, the best at each charge that the defect held. A relaxation stops, often at its first step in the second functional, once it is predicted to gain under 4 meV more in the first or 8 meV in the second, and that gain is counted. One that runs out of steps may have up to 50 meV left. The size correction (after Kumagai and Oba) uses a static permittivity of 12.1 to 17.7 by axis. Of three sites it is on the one that is lowest at a charge of +1, by 0.01 and 0.46 eV in PBEsol. Its other charges were started only there, and on another site its levels may differ. Of the four sites that S has, only three were calculated.", "Aligned by the mean electrostatic potential, HSE06's valence-band top lies 0.40 eV below r²SCAN's, and its conduction-band bottom 0.04 eV below r²SCAN's, whose gap is 0.72 eV with the supercell's settings. These values leave out spin–orbit coupling, which hardly changes the ground state's gap. Unless it is said below, a deep level stays put while those edges move, so its depth changes by that edge's shift.", "It isn't known whether the defect can turn negative.", "At a charge of +1, it has 1 Ta at 2.08 Å and 2 Ni at 2.20 Å, where S had 2 Ni at 2.24 Å and 1 Ta at 2.42 Å, and lies 0.4 Å off the site. At a charge of 0 the defect has the localised electron. 34% of its orbital is on one Ni, with 14% on another Ni and 11% on one S nearby. The first Ni's 4 bonds to S, of 2.17 to 2.33 Å, change by between −0.04 and +0.04 Å, and its bond to F, of 2.20 Å, lengthens by 0.22 Å.", "The following capture's numbers are only for information, and aren't settled, since the energy of one of its two charges isn't. At a charge of 0 the defect can capture a hole from the valence-band top, which frees 0.51 eV. The atoms then move, by 1.7 amu^½ Å in mass-weighted distance, and give 0.13 eV to phonons, so the emission peaks at 0.38 eV. By the forces that set off that motion, the phonons' mean energy is 25 meV, and so the Huang–Rhys factor is 5.2. That makes the band 0.14 eV wide at half its height in the cold, and 0.20 eV at 300 K. The two states' parabolas cross 0.27 eV up, which is the classical barrier to capture without light. Any error in HSE06's gap passes into these energies.", "At a charge of 0 the electron is loosely trapped. In our tests such ones came out up to 1.1 eV deeper than in HSE06, so that charge's energy and levels aren't settled.", "These numbers aren't settled, and are only for information. With the Fermi level at the valence-band top, the formation energy came out at 1.08 eV at a charge of 0. A localised carrier's energy is from an orbital of the distorted cell without it, and moves with its band edge from r²SCAN to HSE06. Counted from the valence-band top, the runs put the level (+1/0) at 0.51 eV. In mid-gap the formation energy came out at 1.08 eV.", "The remaining notes are on the crystal's structure and ground state.", "At its size, the gap in r²SCAN is typically 20 to 40% too narrow, by our tests, and can be under half the real one."], "on_the_method": {"known_error": "Twenty donors' levels were 0.15 eV from measured ones on average, but the seven deeper than 0.1 eV were 0.4 off and the worst 1.4; formation energies were 0.5 eV off for Schottky and Frenkel pairs, nearly all in halides, and a like calculation of neutral oxygen vacancies was 0.8 eV off."}}, "run_times": {"this_property": ["Our DFT code, HSE06 single point with band energies (26 atoms, 32 k-points, bands at 6 k-points): 5.5 min on 32 vCPUs (AMD EPYC).", "Our DFT code, HSE06 single point (26 atoms, 32 k-points): 3.2 min on 32 vCPUs (AMD EPYC).", "Our DFT code, r²SCAN single point with band energies (26 atoms, 40 k-points, bands at 4 k-points): 34 s on 4 vCPUs (AMD EPYC).", "Our DFT code, r²SCAN DFPT Γ-point phonons, permittivity and Born charges with their ground state (26 atoms, 60 k-points, 144-point k-mesh for the density and further k-points of its own for the field's response): 17 s on one H100 GPU.", "pydefect, finite-size charge corrections, 17 runs: 2 to 4 s each on 4 vCPUs (AMD EPYC), summing to 49 s.", "Its runs, timed or not, include those on the perfect crystal, and any on an element, but not those behind its hull of competing phases."]}}